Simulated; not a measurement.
{"material": "P6₃/mmc Ti(10-11) on Pm-3m TbHg(110)", "family": "joints between two conductors", "design": {"substrate": "TbHg", "film": "Ti", "fit": 1}, "method": "One abrupt interface between two stoichiometric slabs in vacuum, at 0 K, with the film strained to the substrate. Indices are on the axes of each space group's standard setting. Each crystal was relaxed beforehand in r²SCAN+rVV10 in VASP. The learned potential PET-MAD ranked its faces and endings, and with D3 chose the arrangement, and but for magnetic metals and some other magnets set the film's thinning and inner displacements and each slab's far face, which DFT holds as they are. r²SCAN+rVV10 in our DFT code (PAW, 480 eV, dipole correction) relaxed up to 6 Å on each side of the interface, and the same atoms of each slab alone, for up to three pairs of endings. The values are those of the pair with the highest work of separation less the cost of its two cuts, which is the potential's less what the bare slabs gain in DFT.", "check_against_measurements": {"summary": "The works were compared with published values for 30 pairs. The 6 pairs of solid elements, whose values rest on estimated surface energies, were 0.27 J/m² off (root mean square), but the 24 of a metal on a carbide, nitride or boride, mostly measured as liquid drops and then raised by 28% (the median by which the solid metals' calculated surface energies exceed their liquids' measured surface tensions), were 1.3 J/m² too high on average, and their differences hardly beat predicting none (1.15 against 1.26 J/m²). The work functions of 41 faces, nearly all of elements, were 0.31 eV off, and 0.11 eV too low on average. Works between other compounds, and the distance, are unchecked. About a fifth of the library was added after this comparison: most of its magnets, ordered alloys and semimetals, every crystal of over 24 atoms, and those with Pr, Nd or a noble gas.", "properties": {"work of separation": {"bar": "missed, with an error in a change of 1.18 J/m², against a bar of 0.45 and 1.44 for predicting no change", "least_change_taken_as_resolved": "1.45 J/m²"}, "contact potential": {"bar": "missed, with an error in a change of 0.41 eV, against a bar of 0.30 and 0.82 for predicting no change", "least_change_taken_as_resolved": "0.45 eV"}}}, "known_limit": "Where our DFT code holds a lanthanide's 4f shell in the core, it uses pslibrary's PAW files with an added f projector. That projector was set by agreement with VASP, so a repeat in VASP isn't wholly independent.", "warnings": ["The 4f electrons of Tb are held in the core, as for a trivalent atom, by pslibrary's PAW files with an added f projector that was set by agreement with VASP.", "Nothing tests how far the two crystals would react in time, or whether this interface could be grown. Other faces, endings or oxygen contents can give very different values."], "substrate": {"formula": "TbHg", "space_group": "Pm-3m", "lattice_lengths_A": [3.695, 3.695, 3.695], "face": "(110)", "cells_in_the_ending": 1, "outer_planes_before_relaxing": "TbHg, TbHg at 2.6 Å", "on_the_relaxed_bare_face": "each element's outermost atom lies at a depth of 0.0 Å for Tb and 0.0 Å for Hg", "bare_work_function_eV": 3.73}, "film": {"formula": "Ti", "space_group": "P6_3/mmc", "lattice_lengths_A": [2.93, 2.93, 4.638], "face": "(10-11)", "cells_in_the_ending": 1, "outer_planes_before_relaxing": "Ti, Ti at 0.4 Å, Ti at 2.2 Å, Ti at 2.6 Å", "note": "The lattice lengths are the unstrained crystal's, and the bare levels the strained film's.", "bare_work_function_eV": 4.04}, "fit": "5 cells of Ti(10-11) on 4 of TbHg(110), with [1-543] along [1-12], in 77.2 Å² and 100 atoms; the film is strained by +0.9% and −1.2% in the plane and +0.1% along its normal", "values": {"work_of_separation_J_per_m2": 2.88, "shortest_distance_across_A": 2.77, "contact_potential_eV": 0.31}, "standard_errors": {}, "definitions": {"work_of_separation_J_per_m2": "The energy to part the interface into two relaxed slabs, with the film still strained.", "shortest_distance_across_A": "The shortest distance between an atom of the substrate and one of the film.", "contact_potential_eV": "The film's work function less the substrate's, on the bare faces that join."}, "search": ["the learned potential PET-MAD, with D3's dispersion, relaxed 32 placings, and has a work of separation of 3.04 J/m² for this one", "TbHg ends, before relaxing and in one cell of its face, in TbHg, TbHg at 2.6 Å", "Ti ends, before relaxing and in one cell of its face, in Ti, Ti at 0.4 Å, Ti at 2.2 Å, Ti at 2.6 Å", "the potential has no spin, and was given Y in place of Tb"], "other_endings": [], "bonding": "shortest distance across 2.77 Å (Ti–Hg, the film's atom first); contacts within 1.17 times their covalent radii and 0.7 Å of both atoms' shortest: Ti–Hg 13.0 per nm² at 2.77–3.33 Å, Ti–Tb 15.5 per nm² at 3.01–3.68 Å", "structure": {"cell_A": [[7.389, 5.225, 0.0], [-7.389, 5.225, 0.0], [0.0, 0.0, 38.4]], "symbols": "Tb Hg Tb Hg Tb Hg Tb Hg Tb Hg Tb Hg Tb Hg Tb Hg Tb Hg Tb Hg Tb Hg Tb Hg Tb Hg Tb Hg Tb Hg Tb Hg Tb Hg Tb Hg Tb Hg Tb Hg Ti Ti Ti Ti Ti Ti Ti Ti Ti Ti Ti Ti Ti Ti Ti Ti Ti Ti Ti Ti Ti Ti Ti Ti Ti Ti Ti Ti Ti Ti Ti Ti Ti Ti Ti Ti Ti Ti Ti Ti Ti Ti Ti Ti Ti Ti Ti Ti Ti Ti Ti Ti Ti Ti Ti Ti Ti Ti Ti Ti", "substrate_atoms": 40, "positions_from_the_learned_potential_A": [[-3.7, 5.21, 7.13], [-1.85, 7.83, 7.11], [-3.69, 7.83, 9.74], [-1.85, 5.22, 9.71], [-3.69, 5.22, 12.34], [-1.85, 7.84, 12.34], [-3.74, 7.8, 15.0], [-1.85, 5.19, 14.9], [-3.68, 5.22, 17.53], [-1.92, 7.98, 17.57], [-0.0, 10.44, 7.13], [1.84, 2.6, 7.11], [0.0, 2.6, 9.74], [-5.54, 5.22, 9.71], [0.0, 0.0, 12.34], [1.85, 2.61, 12.34], [0.01, 2.59, 15.0], [-5.52, 5.17, 14.91], [0.0, 10.43, 17.48], [1.74, 2.75, 17.72], [-0.0, 5.21, 7.13], [1.84, 7.83, 7.11], [0.0, 7.83, 9.74], [1.84, 5.22, 9.71], [0.0, 5.22, 12.34], [1.85, 7.84, 12.34], [-0.0, 7.82, 14.96], [1.86, 5.19, 14.9], [-0.0, 5.32, 17.48], [1.9, 7.98, 17.55], [3.69, 5.21, 7.13], [-1.85, 2.6, 7.11], [3.7, 7.83, 9.74], [5.54, 5.22, 9.71], [3.69, 5.22, 12.34], [-1.85, 2.61, 12.34], [-3.65, 2.58, 15.0], [5.52, 5.18, 14.91], [3.68, 5.25, 17.53], [-1.72, 2.74, 17.71], [3.06, 5.05, 31.29], [-2.87, 2.21, 30.89], [-4.33, 3.95, 29.26], [3.04, 6.32, 28.81], [-2.86, 2.74, 27.0], [4.52, 5.14, 26.61], [3.04, 6.77, 24.77], [-2.89, 3.96, 24.39], [4.53, 5.58, 22.53], [3.01, 7.99, 22.15], [-2.83, 4.46, 20.4], [4.43, 6.89, 20.01], [6.01, 5.05, 31.29], [0.09, 2.21, 30.89], [-1.37, 3.95, 29.26], [-1.39, 1.1, 28.81], [0.09, 2.74, 27.0], [0.08, 10.37, 26.61], [-1.39, 1.54, 24.77], [0.08, 3.96, 24.41], [0.08, 0.34, 22.52], [-1.41, 2.73, 22.18], [0.08, 4.42, 20.4], [0.05, 1.66, 19.99], [-5.81, 5.05, 31.29], [3.04, 2.21, 30.89], [1.58, 3.95, 29.26], [-5.83, 6.32, 28.81], [3.05, 2.74, 27.0], [-4.35, 5.14, 26.61], [1.56, 1.54, 24.77], [3.04, 3.96, 24.39], [-4.37, 5.58, 22.53], [1.54, 2.73, 22.18], [2.97, 4.46, 20.42], [-4.32, 6.9, 20.0], [0.1, 5.05, 31.29], [1.57, 7.44, 30.89], [0.1, 9.17, 29.26], [0.09, 6.32, 28.81], [1.57, 7.97, 27.0], [1.56, 5.14, 26.61], [0.09, 6.77, 24.77], [1.55, 9.18, 24.41], [1.54, 5.6, 22.56], [0.07, 8.02, 22.12], [-5.79, 4.45, 20.22], [1.52, 6.8, 19.99], [-2.85, 5.05, 31.29], [-1.39, 7.44, 30.89], [4.54, 3.95, 29.26], [-2.87, 6.32, 28.81], [-1.39, 7.97, 27.0], [-1.4, 5.14, 26.61], [-2.87, 6.77, 24.77], [-1.4, 9.18, 24.41], [-1.38, 5.59, 22.56], [-2.87, 7.98, 22.16], [5.91, 4.45, 20.23], [-1.4, 6.81, 20.0]], "relaxed_positions_A": [[-3.7, 5.21, 7.13], [-1.85, 7.83, 7.11], [-3.69, 7.83, 9.74], [-1.85, 5.22, 9.71], [-3.69, 5.22, 12.34], [-1.85, 7.84, 12.34], [-3.75, 7.81, 14.96], [-1.84, 5.2, 14.84], [-3.68, 5.22, 17.47], [-1.95, 7.96, 17.57], [-0.0, 10.44, 7.13], [1.84, 2.6, 7.11], [0.0, 2.6, 9.74], [-5.54, 5.22, 9.71], [0.0, 0.0, 12.34], [1.85, 2.61, 12.34], [0.01, 2.58, 14.98], [-5.53, 5.17, 14.86], [-0.0, 10.4, 17.46], [1.75, 2.73, 17.73], [-0.0, 5.21, 7.13], [1.84, 7.83, 7.11], [0.0, 7.83, 9.74], [1.84, 5.22, 9.71], [0.0, 5.22, 12.34], [1.85, 7.84, 12.34], [-0.01, 7.82, 14.94], [1.85, 5.2, 14.83], [0.01, 5.27, 17.46], [1.92, 7.95, 17.55], [3.69, 5.21, 7.13], [-1.85, 2.6, 7.11], [3.7, 7.83, 9.74], [5.54, 5.22, 9.71], [3.69, 5.22, 12.34], [-1.85, 2.61, 12.34], [-3.64, 2.59, 14.95], [5.53, 5.17, 14.85], [3.68, 5.23, 17.47], [-1.71, 2.74, 17.72], [3.04, 5.06, 31.31], [-2.89, 2.22, 30.9], [-4.35, 3.96, 29.28], [3.02, 6.33, 28.82], [-2.89, 2.75, 27.01], [4.49, 5.16, 26.62], [3.02, 6.78, 24.78], [-2.89, 3.95, 24.4], [4.49, 5.56, 22.55], [3.0, 7.96, 22.17], [-2.82, 4.4, 20.34], [4.48, 6.8, 20.02], [5.99, 5.06, 31.31], [0.07, 2.22, 30.9], [-1.4, 3.96, 29.28], [-1.41, 1.11, 28.82], [0.07, 2.75, 27.01], [0.06, 10.38, 26.62], [-1.41, 1.55, 24.78], [0.07, 3.95, 24.41], [0.07, 0.33, 22.53], [-1.42, 2.73, 22.2], [0.08, 4.41, 20.38], [0.07, 1.6, 19.98], [-5.83, 5.06, 31.31], [3.02, 2.22, 30.9], [1.56, 3.96, 29.28], [-5.85, 6.33, 28.82], [3.03, 2.75, 27.01], [-4.37, 5.16, 26.62], [1.54, 1.55, 24.78], [3.03, 3.95, 24.4], [-4.35, 5.56, 22.55], [1.56, 2.73, 22.2], [2.96, 4.4, 20.35], [-4.33, 6.81, 20.01], [0.08, 5.06, 31.31], [1.55, 7.45, 30.9], [0.08, 9.18, 29.28], [0.06, 6.33, 28.82], [1.55, 7.98, 27.01], [1.54, 5.16, 26.62], [0.06, 6.78, 24.78], [1.55, 9.18, 24.4], [1.54, 5.58, 22.57], [0.07, 7.98, 22.14], [-5.8, 4.4, 20.25], [1.54, 6.77, 20.02], [-2.87, 5.06, 31.31], [-1.41, 7.45, 30.9], [4.51, 3.96, 29.28], [-2.89, 6.33, 28.82], [-1.41, 7.98, 27.01], [-1.42, 5.16, 26.62], [-2.89, 6.78, 24.78], [-1.41, 9.18, 24.4], [-1.4, 5.58, 22.57], [-2.86, 7.96, 22.17], [5.93, 4.4, 20.26], [-1.4, 6.78, 20.02]], "largest_force_eV_per_A": 0.067}, "run_times": ["structure search with the learned potential PET-MAD and D3 (100 atoms): 96 s on 16 vCPUs (Intel Xeon).", "r²SCAN+rVV10 relaxation of a slab in our DFT code, 3 runs (40 to 100 atoms): 51 to 344 s each on 16 vCPUs (AMD EPYC, Intel Xeon).", "r²SCAN+rVV10 single point of a slab in our DFT code, 3 runs (40 to 100 atoms): 24 to 278 s each on 16 vCPUs (AMD EPYC)."]}